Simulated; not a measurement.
{"formula": "BeSe", "space_group": "F-43m", "property": "point defect", "of": {"defect": "F on Se's site"}, "method": {"name": "r²SCAN supercell at one k-point, searched from several starting structures in PBEsol, corrected for its size, and set against HSE06's band edges", "program": "VASP 6.6.1, with our DFT code for the band edges and the permittivity, and pydefect 0.10.1 for the correction", "known_error": "Twenty donors' levels were 0.15 eV from measured ones on average, but the seven deeper than 0.1 eV were 0.4 off and the worst 1.4; formation energies were 0.5 eV off for Schottky and Frenkel pairs, nearly all in halides, and a like calculation of neutral oxygen vacancies was 0.8 eV off."}, "notes": ["F₂ is taken as no richer than at 1000 K and 1 bar, and all else is at 0 K.", "The remaining notes are on the crystal's structure and ground state.", "The gap in r²SCAN is typically 20 to 30% too narrow, by our tests."], "caution": "Some of these results are doubtful; see the notes after them.", "values": {"host_band_gap_eV": 3.49, "stable_charges": null, "transition_levels": [{"charges": "+1/0", "above_valence_band_eV": null, "below_conduction_band_eV": null}, {"charges": "0/-1", "above_valence_band_eV": null, "below_conduction_band_eV": null}], "formation_energy_with_fermi_level_at_valence_band_top_eV": {"+1": 0.38, "0": null, "-1": 6.11, "-2": 10.14}, "formation_energy_with_fermi_level_in_mid_gap_eV": null, "growth_for_these_energies": {"favours_the_defect": "most", "chemical_potentials_from_elements_at_0_K_eV": {"F": -5.25, "Se": -1.88}, "in_equilibrium_with": ["elemental Be", "solid BeF₂ from the Materials Project"]}, "unpaired_electrons": {"+1": 0, "0": 1, "-1": 0}}, "structure": {"cell": {"a": 5.162}, "sites": [["Be", "4a", 0, 0, 0], ["Se", "4c", 0.25, 0.25, 0.25]], "relaxed_in": "r²SCAN", "starting_structure": "a calculated one from the Materials Project"}, "ground_state": {"method": "r²SCAN", "program": "our DFT code", "energy_above_hull_meV_per_atom": 0, "magnetic_order": "none"}, "notes_on_the_results": {"notes": ["Charges from +1 to −3 were calculated, in a supercell of 54 atoms whose images lie 11.0 Å apart. There, at one mean-value k-point, away from Γ, VASP relaxed 18 defect structures with PBEsol, and then, with r²SCAN, the best at each charge that the defect held. A relaxation stops, often at its first step in the second functional, once it is predicted to gain under 4 meV more in the first or 8 meV in the second, and that gain is counted. One that runs out of steps may have up to 50 meV left. The size correction (after Kumagai and Oba) uses a static permittivity of 7.5.", "Aligned by the mean electrostatic potential, HSE06's valence-band top lies 0.33 eV below r²SCAN's, and its conduction-band bottom 0.04 eV above r²SCAN's, whose gap is 3.12 eV with the supercell's settings. Unless it is said below, a deep level stays put while those edges move, so its depth changes by that edge's shift.", "The charges' crossing (+1/−1) lies 2.86 eV above the valence-band top.", "At a charge of +1, it has 2 Be at 1.64 Å, where Se had 4 Be at 2.24 Å, and lies 0.7 Å off the site. At a charge of −1, it has 2 Be at 1.59 Å, where Se had 4 Be at 2.24 Å, and lies 1.1 Å off the site, and 2 Be atoms have moved 0.6 to 0.8 Å off their sites. At a charge of 0 the defect has the localised electron. It is shared by two Be, which close from 4.47 to 3.85 Å and hold 24% of its orbital each.", "The following capture's numbers are only for information, and aren't settled, since the energy of one of its two charges isn't. At a charge of 0 the defect can capture a hole from the valence-band top, which frees 2.55 eV. The atoms then move, by 1.9 amu^½ Å in mass-weighted distance, and give 0.60 eV to phonons, so the emission peaks at 1.95 eV. Of that relaxation, 0.11 eV is the correction for the cell's size, mostly for the ions' polarisation beyond it. The motion and its forces are only those within the cell. By the forces that set off that motion, the phonons' mean energy is 48 meV, and so the Huang–Rhys factor is 12. That makes the band 0.40 eV wide at half its height in the cold, and 0.47 eV at 300 K. The two states' parabolas cross 1.6 eV up, which is the classical barrier to capture without light. Any error in HSE06's gap passes into these energies.", "At a charge of 0 the electron is loosely trapped. In our tests such ones came out up to 1.1 eV deeper than in HSE06, so that charge's energy and levels aren't settled. That charge may be the lowest in mid-gap, so the energy there isn't settled.", "These numbers aren't settled, and are only for information. The charges that came out stable are +1, 0 and −1. With the Fermi level at the valence-band top, the formation energy came out at 2.94 eV at a charge of 0. A localised carrier's energy is from an orbital of the distorted cell without it, and moves with its band edge from r²SCAN to HSE06. Counted from the valence-band top, the runs put the level (+1/0) at 2.56 eV and the level (0/−1) at 3.17 eV. In mid-gap the formation energy came out at 2.13 eV.", "With the Fermi level at the valence-band top, the formation energy is 14.26 eV at a charge of −3. By these runs that charge is never stable, and in a larger cell the defect may not keep it.", "Only the nearest neighbours are listed, so longer bonds may be left out. HSE06 often makes so wide a gap too narrow, by a few tenths of an eV or, in the widest, by over 2 eV, so levels may lie further from one edge or both than is given, and one just inside the true gap may be missed. The edges' error also passes into the formation energies of charged states, and of those with a shallow or localised carrier."]}, "run_times": {"this_property": ["Our DFT code, r²SCAN single point (2 atoms, 7×7×7 k-mesh): 6 s on 4 vCPUs (Intel Xeon).", "Our DFT code, HSE06 single point with band energies (2 atoms, 5×5×5 k-mesh, bands at 2 k-points): 7 s on 16 vCPUs (Intel Xeon).", "Our DFT code, r²SCAN single point with band energies (2 atoms, 8×8×8 k-mesh, bands at 4 k-points): 5 s on 4 vCPUs (Intel Xeon).", "Our DFT code, r²SCAN DFPT Γ-point phonons, permittivity and Born charges with their ground state (2 atoms, 7×7×7 k-mesh, 7×7×7 k-mesh for the density and further k-points of its own for the field's response): 4 s on 4 vCPUs (AMD EPYC).", "pydefect, finite-size charge corrections, 23 runs: 1 to 3 s each on 4 vCPUs, summing to 49 s.", "Its runs, timed or not, include those on the perfect crystal, and any on an element, but not those behind its hull of competing phases."]}}